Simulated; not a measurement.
{"formula": "MnAu5Zn4", "space_group": "P4/mmm", "property": "optical response and colour of a metal", "method": {"name": "r²SCAN", "program": "dft", "known_error": "In our tests on 21 metals, its reflectance near 633 nm missed the measured one by 4 percentage points in the median, but by 19 to 28 in copper, TiN and AuAl₂, and in an earlier test by 38 in VN."}, "notes": ["The spectrum is that of independent particles, without local fields or spin–orbit coupling. The free electrons' damping isn't calculated, but taken as 0.1 eV. The transitions between bands are smeared by 0.1 eV, and their lifetimes, which would smooth peaks and dips, are left out.", "A reflectance is a flat surface's at normal incidence, and the colour is that of its mirror reflection in daylight. They and ε are means over polarisations. The film is free-standing and has that mean ε, and the sunlight is AM1.5G. The sphere is far smaller than the wavelength, and a value for a range is a mean over photon energy. The dip is the lowest clear local minimum from 390 to 750 nm, and its place is only rough.", "r²SCAN puts the filled d bands of Au too high, so any transitions from them begin too low, in a true metal by some tenths of an eV. These are the figures of the magnetic order that is given, and can change much with that order. The plasma energy and colour can be far off if the moments are false.", "The lowest plasmon is taken as the first energy at which ε₁ rises through zero with an ε₂ under 2, or under 5 if that zero is sharp.", "The remaining notes are on the crystal's structure and ground state.", "r²SCAN can give a metal moments that are too large, or that the real one lacks, and can choose the wrong order."], "caution": "The crystal's structure or ground state is in some doubt; see the notes after the results.", "values": {"unscreened_plasma_energy_of_free_electrons_eV": 7.98, "least_unscreened_plasma_energy_over_polarisations_eV": 7.22, "polarisation_of_plasmon_and_onset": "across c", "lowest_plasmon_eV": null, "interband_onset_eV": null, "reflectance_percent": {"450 nm": 60, "550 nm": 63, "633 nm": 75, "650 nm": 78}, "permittivity_at_633_nm": {"ε1": -13, "ε2": 9.0}, "dip_in_reflectance": {"wavelength_nm": 460, "reflectance_percent": 60}, "interband_ε2": {"0.5 eV": 94, "0.75 eV": 44, "1 eV": 22, "1.25 eV": 10, "1.5 eV": 7.2, "2 eV": 8.6, "3 eV": 10, "5 eV": 4.4}, "plasmonic_quality_−ε1/ε2_at_633_nm": 1.4, "colour_CIELAB": {"L*": 85, "a*": 5, "b*": 4, "C*": 7}, "sunlight_absorbed_by_an_opaque_piece_percent": 20, "daylight_through_a_10_nm_film_percent": 33, "width_of_hyperbolic_range_eV": 0.0, "absorption_of_a_small_sphere_in_water_um2_per_um3": {"400 to 700 nm": 19, "700 to 1350 nm": 1.6}, "mean_interband_ε2_from_800_to_2500_nm": 29}, "structure": {"cell": {"a": 3.152, "c": 15.901}, "sites": [["Mn", "1a", 0, 0, 0], ["Au", "1d", 0.5, 0.5, 0.5], ["Au", "2h", 0.5, 0.5, 0.105], ["Au", "2h", 0.5, 0.5, 0.3023], ["Zn", "2g", 0, 0, 0.2028], ["Zn", "2g", 0, 0, 0.4009]], "relaxed_in": "r²SCAN", "starting_structure": "a calculated one from the Alexandria database"}, "ground_state": {"method": "r²SCAN", "program": "dft", "energy_above_hull_meV_per_atom": 11, "magnetic_order": "ferromagnetic", "kind_of_order_is_decided_in_this_method": false}, "notes_on_the_results": {"notes": ["The free electrons' plasma energy is 7.98 eV (8.3 across c and 7.2 along c). The plasmon is given for light polarised across c, where the crystal conducts best. That polarisation's ε₁ first rises through zero at 7.30 eV, but with an ε₂ of 3.4 that is too damped to count as a plasmon. With such a loss a zero counts only if its width is under a fifth of its energy, and this one's width is more than that energy. That polarisation has no plasmon up to 22 eV.", "Up to 8 eV, the mean ε₂ of the transitions between bands has a local peak of 11 at 2.7 eV. For light polarised across c, the ε₂ of the transitions between bands is already over 1 at 0.3 eV, the lowest energy that is looked at, so no onset is given.", "At 633 nm, by axis, ε is −12 + 10i across c and −14 + 6.4i along c. Depending on the polarisation, it reflects 72% across c and 82% along c, a contrast of 10 points.", "The absorption of a small sphere of it in water has no strong, clear peak between 0.5 and 5 eV, but rises to 95 μm² per μm³ by 5 eV. The sphere's plasmon needs ε₁ near −3.5 and a small ε₂.", "From 5.87 eV to 6.10 eV, ε₁ is negative for one polarisation and positive for another, and that is the widest of several such stretches. But to count as hyperbolic it has to be larger in size than ε₂ in both, and no such range is 0.05 eV wide. Within that stretch it comes nearest at 6.00 eV, where ε is −0.49 + 4.2i across c and 0.25 + 4.4i along c.", "The remaining notes are on the crystal's structure and ground state.", "The magnetic order is undecided, since the lowest states are too close to rank with confidence."]}, "run_times": {"this_property": ["r²SCAN single point with independent-particle optics (10 atoms, 576 k-points, 288-point k-mesh for the optics, 137 bands, k·p interpolation between the k-points, spin-polarised): 68 s on 16 vCPUs (AMD EPYC)."]}}